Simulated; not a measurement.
{"formula": "K3CrF6", "space_group": "Fm-3m", "property": "orbital make-up of the electronic states", "method": {"name": "r²SCAN+U (U = 1 eV on Cr), with Löwdin's projections of the states", "program": "our DFT code", "known_error": "In our tests on eleven compounds of Cr to Ni, VASP's U, which acts on other orbitals than our DFT code's, gave the d states 1 to 9 points more of the valence edge, in one made the lowest empty state another band's, and moved the d states' centre up by up to 0.4 eV and the anion's p down by up to 0.6 in the five where those were compared, while another choice of orbitals often changes a share by 10 to 60% of itself."}, "notes": ["Our DFT code projects the states on free atoms' orbitals, made orthogonal by Löwdin's method, and our own script averages over energy, so counts and shares are approximate.", "A shell's centre is the mean energy of the middle 80% of its filled states, over all its element's atoms, and its marks are the means around their 10% and 90% points. Its count includes its share of the bonds, so a formally empty shell has one too.", "What a shell has below the lowest energy that is counted, as in the 2s bands of N, O and F, is left out, so its count can be short.", "Energies are from the valence-band top, and states are counted down to −12 eV, or −17 for K 3p. A shell may have gaps between its marks, so its centre is a mean and needn't be a level. Weight in a distant band can pull a mark far out, and the centre too.", "The U lowers the filled states of the shell that it acts on and raises the empty ones, so these figures depend on its size.", "The shares of the highest filled and the lowest empty state are means over any states that are degenerate with them. Those within 0.3 eV can differ, since a flatter band nearby can outweigh that state.", "The rest of the states lies in shells that aren't named, such as most elements' outer s, or in no orbital, as between the atoms. Most metals' empty p shells aren't projected on, so their neighbours' counts and shares take in part of that weight.", "The remaining notes are on the crystal's structure and ground state.", "In our tests on five chlorides and bromides, the gap in r²SCAN with a U was up to 1.5 eV too narrow. We have tested no fluoride, whose gap may be several eV too narrow.", "r²SCAN+U can choose the wrong magnetic order, or give one to a crystal that really has none."], "caution": "The crystal's structure or ground state is in some doubt; see the notes after the results.", "structure": {"cell": {"a": 8.725}, "sites": [["K", "4a", 0, 0, 0], ["K", "8c", 0.25, 0.25, 0.25], ["Cr", "4b", 0.5, 0.5, 0.5], ["F", "24e", 0.2815, 0, 0]], "relaxed_in": "r²SCAN+U (U = 1 eV on Cr)", "starting_structure": "a calculated one from the Materials Cloud three-dimensional crystals database, as copied in the data set Massive Atomic Diversity"}, "values": {"filled_shells": {"K 3p": {"electrons_per_atom": 6.0, "centre_eV": -12.17, "lower_mark_eV": -12.6, "upper_mark_eV": -11.2}, "Cr 3d": {"electrons_per_atom": 3.9, "centre_eV": -2.02, "lower_mark_eV": -4.7, "upper_mark_eV": 0.0}, "F 2p": {"electrons_per_atom": 5.7, "centre_eV": -3.52, "lower_mark_eV": -4.7, "upper_mark_eV": -2.6}}, "shares_within_0.3_eV_of_the_valence_band_top_percent": {"Cr 3d": 70, "F 2p": 25, "the rest": 4}, "shares_within_0.3_eV_of_the_conduction_band_bottom_percent": {"Cr 3d": 73, "F 2p": 20, "the rest": 7}, "shares_of_the_highest_filled_state_percent": {"Cr 3d": 70, "F 2p": 27, "the rest": 3}, "shares_of_the_lowest_empty_state_percent": {"Cr 3d": 74, "F 2p": 17, "the rest": 9}, "other_spins_edge_below_the_valence_band_top_eV": 2.43, "other_spins_edge_above_the_conduction_band_bottom_eV": 0.69, "top_and_bottom_have_opposite_spins": false}, "ground_state": {"method": "r²SCAN+U", "program": "our DFT code", "energy_above_hull_meV_per_atom": 28, "magnetic_order": "ferromagnetic", "kind_of_order_is_decided_in_this_method": false}, "notes_on_the_results": {"notes": ["The highest energy at which K 3p holds most of the states is −11.22 eV, and the next band begins 6.10 eV above that.", "The remaining notes are on the crystal's structure and ground state.", "The crystal lies 28 meV per atom above another structure of this formula, one built by analogy with a form of Na₃CrF₆, in space group P2_1/c.", "The magnetic order is undecided, since the lowest states are too close to rank with confidence."]}, "run_times": {"this_property": ["Our DFT code, r²SCAN+U single point with density of states (10 atoms, 5×5×5 k-mesh, 11×11×11 k-mesh for the density of states, spin-polarised): 11 s on 16 vCPUs (AMD EPYC)."]}}